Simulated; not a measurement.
{"formula": "Fe2Pd4Pt3", "space_group": "C2/m", "property": "magnetocrystalline anisotropy and orbital moments", "method": {"name": "r²SCAN with spin–orbit coupling, in the projected form, by second variation, summed by tetrahedra", "program": "dft", "known_error": "On 20 ferromagnetic metals in our tests, given their measured structures and orders, it had the measured easy direction for 16 and the anisotropy constant within a factor of two for 10, but another order can reverse its sign. r²SCAN has no unique form for spins that can tilt. On 60 random magnets with small cells, in the DFT code but with smearing, older PAW data and coarser k-meshes, the spin–orbit part in its multicollinear form, which we trust less, differed from the projected form's by a median of 21%, and had the other sign for 6. In the projected form, second variation came within 10% of self-consistent runs for 56 of the 58 of those that had both."}, "notes": ["The anisotropy field is 2K/M, the magnetic hardness is √(K/μ₀M²), and the bound on the energy product is for a coercivity as large as that field.", "With so heavy an element, second variation can be a third off a self-consistent result.", "The anisotropy is for 0 K, and includes the dipolar energy. We haven't tested the orbital moments against measurements.", "An element's sites are numbered as they come in the structure.", "The remaining notes are on the crystal's structure and ground state.", "r²SCAN puts the magnetic metals Cr, Fe and Co too low in energy beside many of their compounds, so one that has been made can seem unstable, most of all where that element is among its competing phases.", "r²SCAN can give a metal moments that are too large, or that the real one lacks, and can choose the wrong order."], "structure": {"cell": {"a": 8.696, "b": 3.901, "c": 8.19, "beta": 109.09}, "sites": [["Fe", "4i", 0.332, 0, 0.7756], ["Pd", "4i", 0.0034, 0, 0.6703], ["Pd", "4i", 0.3342, 0, 0.1073], ["Pt", "2a", 0, 0, 0], ["Pt", "4i", 0.3302, 0, 0.4441]], "relaxed_in": "r²SCAN", "starting_structure": "a calculated one from the Alexandria database"}, "values": {"anisotropy_constant_MJ_per_m3": 0.59, "anisotropy_energy_meV_per_magnetic_atom": 0.24, "easy_axis": "b", "hard_axis": "[1 0 0.53]", "direction_is_clear_of_the_k_point_error": true, "anisotropy_field_T": 1.9, "magnetic_hardness_parameter": 1.08, "bound_on_the_energy_product_kJ_per_m3": 127, "spin_magnetisation_T": 0.8, "orbital_moments_μB": {"spins along b": {"Fe": 0.066, "Pd1": 0.012, "Pd2": 0.014, "Pt1": 0.12, "Pt2": 0.105}, "spins along [−0.20 0 1]": {"Fe": 0.076, "Pd1": 0.004, "Pd2": 0.024, "Pt1": 0.095, "Pt2": 0.11}}}, "ground_state": {"method": "r²SCAN", "program": "dft", "energy_above_hull_meV_per_atom": 35, "magnetic_order": "ferromagnetic"}, "notes_on_the_results": {"notes": ["Spin–orbit coupling is added to the collinear state by second variation. In r²SCAN the spin moments within atomic spheres are Fe 3.51, Pd1 0.30, Pd2 0.31, Pt1 0.33, Pt2 0.38 μB. The magnetic atoms are taken to be those of Fe.", "The easiest direction is b. Spins along [−0.20 0 1] cost 0.244 meV per magnetic atom more, and along [1 0 0.53], the hardest, 1.748. The barrier between the first two is K = 0.59 MJ/m³, to within about 0.11 from the k-points and how they are summed.", "In meV per magnetic atom, the energy along [−0.20 0 1] less that along b is made of +0.283 from spin–orbit coupling in second variation with smearing, −0.047 from removing the smearing and +0.008 from the dipolar fields between the atoms (without a sample's shape). Half the change in each element's spin–orbit energy is Fe −0.021, Pd +0.153, Pt +0.214. That splits what two elements cause together equally between them, and would add up to the first part if second order were exact.", "Orbital moments are means over a site's atoms, projected on orthogonalised (Löwdin) atomic orbitals, in second variation, and positive where parallel to the atom's spin.", "The dipolar part is summed over the spin density of the run without spin–orbit coupling. It leaves out each atom's field on itself, taking an atom to be all the points that lie nearest to it.", "In its projected form, r²SCAN sees the spin density only along the direction that is being tested, so a tilt of the spins away from that direction has no exchange field.", "The finest k-mesh has 8,100 points. The directions' energies are summed on it by tetrahedra, which have no smearing but converge more slowly with the k-mesh. The density, the spin and orbital moments and the elements' shares have a Gaussian smearing of 0.1 eV. The PAW data and the cutoff, of 627 eV, are the defaults of the DFT code."]}, "run_times": {"this_property": ["r²SCAN single point (9 atoms, 300 k-points, spin-polarised): 25 s on 8 vCPUs (Intel Xeon).", "NumPy and SciPy, dipolar sum over the spin density: 4 s on 8 vCPUs (Intel Xeon).", "r²SCAN single point with force-theorem magnetic anisotropy, continued from the converged state, 2 runs (9 atoms, 300 k-points, spin-polarised): 4.2 min (2,400-point k-mesh for the non-self-consistent bands) and 10 min (8,100-point k-mesh for the non-self-consistent bands) on 8 vCPUs (Intel Xeon).", "Together these used 2.0 vCPU-hours."]}}